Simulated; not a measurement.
{"material": "A free film of zinc blende (F-43m) AlN with (110) faces, 10 layers of cations thick, at its crystal's own lattice, bare", "series": ["A free film of AlN, about 1.5 nm thick, at its crystal's own lattice, bare. What changes is the phase and its face.", "A free film of a compound in the phase zinc blende (F-43m) with (110) faces, 10 layers of cations thick, at its crystal's own lattice, bare. What changes is the compound.", "A free film of zinc blende (F-43m) AlN with (110) faces, at its crystal's own lattice, bare. What changes is the thickness."], "method": "Plane-wave PAW DFT in VASP 6.6.1, with static nuclei and a 600 eV cutoff, on a neutral periodic film of Al10N10 with 14 Å of vacuum and a dipole correction. It was cut from the crystal's r²SCAN+rVV10 structure (indexed on a cell of 4.362, 4.362 and 4.362 Å at 90.0°, 90.0° and 90.0°), with a face of 3.085 × 4.362 Å at 90.0°. Energies are on a 4×2 k-mesh that is shifted off Γ. Levels are on a 4×4 one with Γ, which can miss a band's edge, and so are HSE06's energies, as differences from r²SCAN+rVV10's. One-shot HSE06 is HSE06's energy and levels on r²SCAN+rVV10's orbitals, without self-consistency. There is no vibrational energy, substrate or electrode. The learned potential PET-MAD, with an electrostatic term of ours, relaxed 101 arrangements of a face on 1 cut between the layers of cations, with the inside held, and then 10 whole films. With its steps, r²SCAN+rVV10 relaxed 1 structure. No larger cell was searched, and no other phase unless the film fell into it. Every atom was free, with no symmetry. The other functionals' values are single points on that structure and on its crystal's. By our own marks, a film keeps its phase if at most a twentieth of its middle layers' bonds break, as few are new, and as vectors they lie within 0.35 Å of the crystal's on average. A bond that moves by over 1.2 Å counts as broken.", "known_errors": ["r²SCAN+rVV10's bare surface energies, as means over Wulff shapes, against 17 measured on oxides, nearly all by calorimetry on powders: 28% off on average (our mark is 25%), and 7 are too large in size; the changes between them are 79% off (mark 50%), and 37 of 49 go the right way. This missed our marks. The measurements disagree too: monoclinic ZrO2 has 3.45 J/m² by its heat of solution (Radha et al., 2009), and 1.93 by that of adsorbing water (Drazin and Castro, 2015).", "r²SCAN+rVV10's shifts of the outer atoms, against 18 from diffraction on TiO2, Al2O3, MgO and ZnO: 64% off on average (our mark is 40%), and 12 are too large in size; 16 of 18 have the right sign. This missed our marks.", "The crystals' ionisation energies in HSE06, one-shot or self-consistent, against 9 from photoemission on oxides and GaN: 7% off on average (our mark is 10%), and 3 are too large in size; the changes between them are 71% off (mark 50%), and 24 of 27 go the right way. This missed our marks.", "A search with twice the effort, from another seed, found a lower form, by over 0.02 J/m², in 0 of 40 bare films that keep their phase. The largest gain was 0.00 J/m², or 0% of their mean surface energy.", "The records give the forms so found, but a film with no such start may have missed as much.", "In PBEsol, Quantum ESPRESSO's energies for each area differ from VASP's by 1.1% on average, in 82 of our bare films.", "On average over the 39 of our bare AlN films that had both, one-shot HSE06 differs from self-consistent HSE06 by 0.2% in the energy for each area, +0.12 eV (+1.9%) in the ionisation energy and +0.01 eV (+0.3%) in the gap."], "thickness_at_the_crystal's_density_nm": 1.54, "r²SCAN+rVV10_phase": "Of the 24 bonds that its middle has as cut, it has broken 0, and it has made 0 new. As vectors they lie 0.01 Å from the crystal's. The coordination there is 4.0. So it keeps its phase.", "energies": {"about": "The film's energy over that of its crystal, for the area of its two faces, so it's their mean.", "surface_energy_J_per_m2": {"r²SCAN+rVV10": 2.749, "r²SCAN": 2.548, "PBEsol": 2.459, "LDA": 2.594, "one-shot HSE06": 2.461, "HSE06": 2.454, "spread_as_percent_of_the_main_value": 11}, "the_compound's_usual_phase": "wurtzite (P6₃mc)", "the_film's_energy_over_that_phase's_crystal_meV_per_cation": {"r²SCAN+rVV10": 509.4, "r²SCAN": 476.1, "PBEsol": 457.8, "LDA": 481.1, "one-shot HSE06": 464.7, "HSE06": 463.7}, "its_own_crystal's_part_of_that_meV_per_cation": {"r²SCAN+rVV10": 47.6, "r²SCAN": 48.1, "PBEsol": 44.7, "LDA": 45.3, "one-shot HSE06": 51.4, "HSE06": 51.5}}, "r²SCAN+rVV10_stress": {"about": "The film's stress beyond its crystal's, as the mean of its two faces. It's positive where a face would shrink, and x is along the cell's first axis.", "surface_stress_N_per_m": {"xx": -1.9, "yy": 0.1, "xy": 0.01}}, "levels_eV": {"the_top's_vacuum_over_the_bottom's": {"r²SCAN+rVV10": 0.0, "r²SCAN": 0.0, "PBEsol": 0.0, "LDA": 0.0, "HSE06": 0.0}, "about_the_edges": "Against the vacuum beside each face. The film's own edges are its last filled and first empty levels, wherever in the film they lie. The crystal's edges are those of the bulk, placed by the mean potential at the middle layers' cations, so they leave out surface states and confinement.", "the_film's_own_edges": {"r²SCAN+rVV10": {"top": {"ionisation_energy": 5.87, "electron_affinity": 2.62}, "bottom": {"ionisation_energy": 5.86, "electron_affinity": 2.62}, "gap": 3.25}, "one-shot HSE06": {"top": {"ionisation_energy": 6.49, "electron_affinity": 2.47}, "bottom": {"ionisation_energy": 6.49, "electron_affinity": 2.47}, "gap": 4.02}, "HSE06": {"top": {"ionisation_energy": 6.38, "electron_affinity": 2.35}, "bottom": {"ionisation_energy": 6.38, "electron_affinity": 2.35}, "gap": 4.03}}, "the_crystal's_edges": {"r²SCAN+rVV10": {"top": {"ionisation_energy": 6.43, "electron_affinity": 2.55}, "bottom": {"ionisation_energy": 6.43, "electron_affinity": 2.54}, "gap": 3.89}, "one-shot HSE06": {"top": {"ionisation_energy": 7.0, "electron_affinity": 2.53}, "bottom": {"ionisation_energy": 7.0, "electron_affinity": 2.53}, "gap": 4.47}, "HSE06": {"top": {"ionisation_energy": 6.88, "electron_affinity": 2.34}, "bottom": {"ionisation_energy": 6.88, "electron_affinity": 2.33}, "gap": 4.55}}}, "r²SCAN+rVV10_structure": {"about": "Coordinations are Hoppe's effective ones, with their weighted bond lengths. An anion's charge is Bader's, with its hydrogens'. A face's anions are those down to 1.2 Å under its outer layer of cations.", "space_group_within_0.05_A": "Pmn2_1", "its_cut_leaves_two_like_faces": true, "the_crystal": {"coordination": 4.0, "bond_A": 1.889, "bader_charge_e": 2.41, "anions": ["1 N on 4 cations at 1.89 Å, -2.41 e"]}, "layers_of_cations_from_the_top": {"coordination": [3.0, 4.0, 4.0, 4.0, 4.0, 4.0, 4.0, 4.0, 4.0, 3.0], "bond_A": [1.801, 1.885, 1.894, 1.889, 1.889, 1.889, 1.889, 1.894, 1.885, 1.801], "bader_charge_e": [2.35, 2.41, 2.4, 2.41, 2.41, 2.41, 2.41, 2.4, 2.41, 2.35]}, "spacings_between_them_A": [1.303, 1.603, 1.526, 1.548, 1.539, 1.549, 1.526, 1.603, 1.303], "their_changes_from_the_crystal's_percent": [-15.5, 3.9, -1.0, 0.4, -0.2, 0.4, -1.1, 3.9, -15.5], "each_face's_anions_and_any_foreign_ones_inside": {"top": ["1 N on 3 cations at 1.81 Å, -2.34 e"], "bottom": ["1 N on 3 cations at 1.81 Å, -2.34 e"]}, "cell_A": [[3.085, 0.0, 0.0], [0.0, 4.362, 0.0], [0.0, 0.0, 27.9]], "fractional_positions": {"N": "0.0024 0.2516 0.7482; 0.5024 0.7454 0.6938; 0.0025 0.2411 0.6384; 0.5025 0.7426 0.5829; 0.0025 0.2423 0.5277; 0.5025 0.7423 0.4723; 0.0026 0.2426 0.4171; 0.5026 0.7411 0.3616; 0.0026 0.2454 0.3062; 0.5026 0.7516 0.2517", "Al": "0.5024 0.4508 0.7420; 0.0025 0.9918 0.6953; 0.5025 0.4918 0.6378; 0.0025 0.9927 0.5831; 0.5025 0.4923 0.5276; 0.0026 0.9922 0.4724; 0.5026 0.4927 0.4169; 0.0026 0.9918 0.3622; 0.5026 0.4918 0.3047; 0.0026 0.9508 0.2580"}}, "run_times": ["a crystal's r²SCAN+rVV10 relaxation in VASP, with steps from PET-MAD, 2 runs (2 to 4 atoms): 86 to 162 s each on 8 vCPUs (AMD EPYC).", "a search of the faces with the learned potential PET-MAD, 2 runs (20 atoms): 178 to 186 s each on 16 vCPUs (Intel Xeon).", "a film's r²SCAN+rVV10 relaxation in VASP, with steps from PET-MAD (20 atoms): 209 s on 16 vCPUs (Intel Xeon).", "a film's single points in VASP, in r²SCAN+rVV10, r²SCAN, PBEsol and the LDA, with Bader's charges by critic2 (20 atoms): 257 s on 16 vCPUs (AMD EPYC).", "a film's one-shot HSE06 single point in VASP, after one in r²SCAN+rVV10 (20 atoms): 141 s on 16 vCPUs (AMD EPYC).", "a film's HSE06 single point in VASP, after one in r²SCAN+rVV10 (20 atoms): 406 s on 32 vCPUs (Intel Xeon).", "a crystal's single points in VASP, in r²SCAN+rVV10, r²SCAN, PBEsol and the LDA, with Bader's charges by critic2, 3 runs (2 to 4 atoms): 71 to 229 s each on 8 vCPUs (AMD EPYC, Intel Xeon).", "a crystal's one-shot HSE06 single point in VASP, after one in r²SCAN+rVV10, 3 runs (2 to 4 atoms): 40 to 73 s each on 8 vCPUs (AMD EPYC).", "a crystal's HSE06 single point in VASP, after one in r²SCAN+rVV10, 3 runs (2 to 4 atoms): 162 to 259 s each on 16 vCPUs (AMD EPYC, Intel Xeon)."]}